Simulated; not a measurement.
{"formula": "Ba5Nb4O15", "space_group": "P-3m1", "property": "the gap and the moments in HISS, a hybrid with two range separations", "method": {"name": "a middle-range hybrid, starting from the crystal as relaxed in r²SCAN", "program": "dft", "run_in": "HISS", "in_general": "HISS has exact exchange only at middle range (Lucero et al., 2012). Spin–orbit coupling and zero-point motion are left out. Allowing for those, in our tests it usually beat HSE06 in main-group semiconductors above 1.5 eV (tetrahedral ones mostly within 0.3), copper and silver halides, and wide-gap ionic crystals, though there it stays too narrow. Narrower gaps were too wide, and transition-metal oxides' by up to 3 eV. The DFT code gives the levels and the moments, and our own scripts find the band edges among them.", "caveats": ["The authors of HISS fitted its three parameters partly to the band gaps of a small set of solids, and this crystal may have been among them."]}, "notes": ["The DFT code calculated the crystal as relaxed in r²SCAN, with no atom moved, in HISS, which has exact exchange only at middle range, on PBE: at most 36%, where two electrons are 0.8 Å apart, and none where they meet or are far apart."], "structure": {"cell": {"a": 5.811, "c": 11.821}, "sites": [["Ba", "1a", 0, 0, 0], ["Ba", "2d", "1/3", "2/3", 0.2083], ["Ba", "2d", "1/3", "2/3", 0.5708], ["Nb", "2c", 0, 0, 0.317], ["Nb", "2d", "1/3", "2/3", 0.8948], ["O", "3e", 0.5, 0, 0], ["O", "6i", 0.1634, 0.8366, 0.3871], ["O", "6i", 0.1696, 0.8304, 0.8082]], "relaxed_in": "r²SCAN", "starting_structure": "a measured one from the Crystallography Open Database"}, "values": {"band_gap_by_HISS_in_eV": 4.8, "excess_of_the_least_direct_gap_over_the_band_gap_by_HISS_in_eV": 0.03}, "notes_on_the_results": {"notes": ["Band gap (HISS): 4.80 eV, indirect, from A to Γ. At their nearest, the two edges' k-points lie 0.27 Å⁻¹ apart. The least direct gap is 4.83 eV, at A. r²SCAN's own gap is 3.21 eV, and its least direct gap is 3.23 eV."]}, "run_times": {"this_calculation": ["HISS single point with band energies (24 atoms, 36 k-points, bands at 3 k-points): 1.9 min on 16 vCPUs (AMD EPYC)."]}}